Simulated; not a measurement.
{"formula": "TiCoSb", "space_group": "F-43m", "property": "orbital make-up of the electronic states", "method": {"name": "r²SCAN, with Löwdin's projections of the states", "program": "our DFT code", "known_error": "In our tests on 61 crystals, our DFT code and VASP agreed within 0.05 eV on a centre and 1 point on a share nine times in ten, but another choice of orbitals often changes a share by 10 to 60% of itself, and typically moves a centre by 0.1 eV, or by 0.3 for an early metal's d and 0.7 for a metal's p."}, "notes": ["Our DFT code projects the states on free atoms' orbitals, made orthogonal by Löwdin's method, and our own script averages over energy, so counts and shares are approximate.", "A shell's centre is the mean energy of the middle 80% of its filled states, over all its element's atoms, and its marks are the means around their 10% and 90% points. Its count includes its share of the bonds, so a formally empty shell has one too.", "Energies are from the valence-band top, and states are counted down to −12 eV, or −17 for Ti 3d, Sb 5s and Sb 5p. A shell may have gaps between its marks, so its centre is a mean and needn't be a level. Weight in a distant band can pull a mark far out, and the centre too.", "The shares of the highest filled and the lowest empty state are means over any states that are degenerate with them. Those within 0.3 eV can differ, since a flatter band nearby can outweigh that state.", "The rest of the states lies in shells that aren't named, such as most elements' outer s, or in no orbital, as between the atoms. Most metals' empty p shells aren't projected on, so their neighbours' counts and shares take in part of that weight.", "These states are calculated without spin–orbit coupling, which would split Sb 5p.", "The remaining notes are on the crystal's structure and ground state.", "The gap in r²SCAN is typically 20 to 30% too narrow, by our tests."], "values": {"filled_shells": {"Ti 3d": {"electrons_per_atom": 2.9, "centre_eV": -1.47, "lower_mark_eV": -4.5, "upper_mark_eV": -0.2}, "Co 3d": {"electrons_per_atom": 8.1, "centre_eV": -1.35, "lower_mark_eV": -3.1, "upper_mark_eV": -0.5}, "Sb 5s": {"electrons_per_atom": 1.5, "centre_eV": -9.91, "lower_mark_eV": -10.8, "upper_mark_eV": -7.2}, "Sb 5p": {"electrons_per_atom": 3.8, "centre_eV": -3.42, "lower_mark_eV": -5.2, "upper_mark_eV": -0.9}}, "shares_within_0.3_eV_of_the_valence_band_top_percent": {"Ti 3d": 48, "Co 3d": 34, "Sb 5p": 11, "the rest": 7}, "shares_within_0.3_eV_of_the_conduction_band_bottom_percent": {"Ti 3d": 46, "Co 3d": 43, "Sb 5p": 9, "the rest": 2}, "shares_of_the_highest_filled_state_percent": {"Ti 3d": 86, "Sb 5p": 5, "the rest": 9}, "shares_of_the_lowest_empty_state_percent": {"Co 3d": 52, "Ti 3d": 37, "Sb 5p": 9, "the rest": 2}}, "structure": {"cell": {"a": 5.853}, "sites": [["Ti", "4a", 0, 0, 0], ["Co", "4c", 0.25, 0.25, 0.25], ["Sb", "4b", 0.5, 0.5, 0.5]], "relaxed_in": "r²SCAN", "starting_structure": "a calculated one from the Materials Project"}, "ground_state": {"method": "r²SCAN", "program": "our DFT code", "energy_above_hull_meV_per_atom": 0, "magnetic_order": "none"}, "run_times": {"this_property": ["Our DFT code, r²SCAN single point with density of states (3 atoms, 8×8×8 k-mesh, 16×16×16 k-mesh for the density of states): 12 s on 4 vCPUs (Intel Xeon)."]}}